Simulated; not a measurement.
{"formula": "AgCuMgF6", "space_group": "P-31c", "property": "phonon spectrum", "method": {"name": "harmonic phonons by finite displacements in r²SCAN", "program": "The DFT code for the forces and phonopy 4.13 for the interpolation, with our own scripts for the force constants and sums", "known_error": "In our tests of r²SCAN on magnetic insulators, mostly with a U, the highest optical frequency at Γ, without any longitudinal shift, was typically 1% from the measured one and at worst 35% (17 crystals), and the entropy, which lacks the spins' part, up to 22% too low (4)."}, "notes": ["The force constants are from frozen waves at 4 distinct wavevectors, on a superlattice that is at least 10 Å across.", "The LO–TO splitting is from Born charges and ε∞ found by perturbation theory with PBEsol+U, on the crystal as relaxed in PBEsol+U, with a U of 7 eV on Cu, so the longitudinal modes and the highest frequency are less sure than the rest.", "The optical frequencies at Γ are without the shift of the longitudinal modes.", "The sums over the modes are given whether or not the crystal survives to each temperature, and leave out anharmonicity, thermal expansion and the spins' part.", "An instability between the calculated wavevectors could be missed, as could a weak one to a uniform strain.", "The Debye temperature is that of a Debye spectrum with the same mean frequency, and can lie far from the usual one, which rests on the sound waves.", "The remaining notes are on the crystal's structure and ground state.", "r²SCAN can choose the wrong magnetic order, or give one to a crystal that really has none."], "caution": "Some of these results are doubtful; see the notes after them.", "values": {"has_imaginary_modes": false, "highest_frequency_cm-1": 512, "optical_frequencies_at_gamma_cm-1": [52, 52, 89, 92, 92, 105, 120, 120, 124, 147, 147, 151, 151, 180, 191, 213, 220, 224, 225, 226, 226, 232, 232, 269, 269, 292, 292, 302, 302, 310, 310, 318, 318, 324, 324, 389, 396, 403, 408, 413, 416, 419, 419, 419, 419, 455, 456, 456, 473, 473, 473], "highest_longitudinal_frequency_at_gamma_cm-1": 512, "frequencies_at_zone_boundary_cm-1": {"A": [32, 32, 32, 32, 60, 60, 109, 109, 109, 109, 120, 120, 148, 148, 148, 148, 188, 188, 219, 219, 222, 222, 230, 230, 230, 230, 282, 282, 282, 282, 305, 305, 305, 305, 320, 320, 320, 320, 393, 393, 405, 405, 415, 415, 419, 419, 419, 419, 466, 466, 466, 466, 468, 468], "M": [45, 56, 66, 75, 92, 96, 96, 100, 103, 103, 109, 147, 148, 152, 170, 178, 184, 185, 186, 186, 206, 209, 214, 216, 223, 232, 249, 268, 293, 297, 304, 307, 312, 314, 323, 336, 340, 346, 390, 393, 397, 409, 410, 417, 420, 420, 429, 441, 450, 457, 465, 476, 480, 482], "L": [58, 58, 67, 67, 81, 81, 101, 101, 103, 103, 132, 132, 150, 150, 175, 175, 184, 184, 190, 190, 203, 203, 216, 216, 226, 226, 260, 260, 296, 296, 306, 306, 316, 316, 326, 326, 343, 343, 393, 393, 401, 401, 413, 413, 419, 419, 435, 435, 455, 455, 473, 473, 480, 480]}, "dispersion_cm-1": {"(ζ, 0, 0)": {"ζ = 0": [0, 0, 0, 52, 52, 89, 92, 92, 105, 120, 124, 133, 147, 149, 151, 151, 180, 191, 213, 220, 224, 225, 226, 231, 232, 232, 269, 269, 292, 294, 302, 302, 310, 310, 318, 318, 324, 330, 389, 396, 403, 408, 413, 416, 419, 419, 419, 455, 456, 456, 473, 473, 474, 496], "ζ = 1/4*": [28, 48, 54, 70, 78, 83, 97, 102, 106, 106, 130, 138, 139, 151, 152, 160, 169, 177, 202, 204, 211, 213, 236, 237, 237, 244, 259, 276, 277, 287, 303, 306, 311, 318, 320, 323, 325, 336, 391, 396, 402, 408, 411, 418, 418, 419, 437, 443, 456, 457, 469, 469, 473, 489], "ζ = 1/2": [45, 56, 66, 75, 92, 96, 96, 100, 103, 103, 109, 147, 148, 152, 170, 178, 184, 185, 186, 186, 206, 209, 214, 216, 223, 232, 249, 268, 293, 297, 304, 307, 312, 314, 323, 336, 340, 346, 390, 393, 397, 409, 410, 417, 420, 420, 429, 441, 450, 457, 465, 476, 480, 482]}, "(ζ, ζ, 0)": {"ζ = 0": [0, 0, 0, 52, 52, 89, 92, 92, 105, 120, 124, 133, 147, 149, 151, 151, 180, 191, 213, 220, 224, 225, 226, 231, 232, 232, 269, 269, 292, 294, 302, 302, 310, 310, 318, 318, 324, 330, 389, 396, 403, 408, 413, 416, 419, 419, 419, 455, 456, 456, 473, 473, 474, 496], "ζ = 1/3*": [72, 72, 74, 74, 90, 90, 101, 104, 104, 107, 115, 119, 139, 150, 159, 159, 176, 176, 191, 191, 201, 201, 224, 234, 243, 243, 266, 269, 269, 272, 301, 305, 305, 305, 338, 338, 361, 362, 383, 383, 405, 405, 412, 412, 413, 415, 436, 436, 452, 452, 474, 474, 481, 482], "ζ = 1/2": [45, 56, 66, 75, 92, 96, 96, 100, 103, 103, 109, 147, 148, 152, 170, 178, 184, 185, 186, 186, 206, 209, 214, 216, 223, 232, 249, 268, 293, 297, 304, 307, 312, 314, 323, 336, 340, 346, 390, 393, 397, 409, 410, 417, 420, 420, 429, 441, 450, 457, 465, 476, 480, 482]}, "(0, 0, ζ)": {"ζ = 0": [0, 0, 0, 52, 52, 89, 92, 92, 119, 120, 120, 124, 147, 147, 151, 151, 180, 191, 213, 220, 224, 226, 226, 229, 232, 232, 269, 269, 292, 292, 302, 302, 310, 310, 318, 318, 324, 324, 396, 399, 403, 408, 413, 416, 419, 419, 419, 419, 456, 456, 473, 474, 474, 512], "ζ = 1/4*": [17, 17, 29, 46, 46, 83, 98, 98, 117, 117, 120, 121, 147, 147, 150, 150, 183, 191, 214, 220, 224, 226, 227, 227, 232, 232, 273, 273, 290, 290, 303, 303, 308, 308, 319, 319, 323, 323, 390, 396, 405, 407, 415, 416, 419, 419, 419, 419, 459, 459, 468, 471, 471, 493], "ζ = 1/2": [32, 32, 32, 32, 60, 60, 109, 109, 109, 109, 120, 120, 148, 148, 148, 148, 188, 188, 219, 219, 222, 222, 230, 230, 230, 230, 282, 282, 282, 282, 305, 305, 305, 305, 320, 320, 320, 320, 393, 393, 405, 405, 415, 415, 419, 419, 419, 419, 466, 466, 466, 466, 468, 468]}}, "density_of_states": {"bin_width_cm-1": 40, "percent_of_modes": [1, 7, 11, 9, 9, 10, 6, 11, 7, 4, 14, 10, 2]}, "mean_frequency_cm-1": 266, "mean_frequency_by_element_cm-1": {"Ag": 104, "Cu": 263, "Mg": 334, "F": 282}, "debye_temperature_of_the_mean_frequency_K": 511, "widest_gap_cm-1": 19, "branch_groups": [{"branches": 38, "range_cm-1": [0, 364], "kinetic_energy_percent": {"F": 67, "Ag": 16, "Cu": 11}}, {"branches": 16, "range_cm-1": [383, 512], "kinetic_energy_percent": {"F": 67, "Mg": 21, "Cu": 12}}], "zero_point_energy_meV_per_atom": 49.5, "vibrational_free_energy_meV_per_atom": {"50 K": 49, "100 K": 47, "200 K": 34, "298 K": 13, "600 K": -93, "1000 K": -290}, "vibrational_entropy_J_per_K_mol_atoms": {"50 K": 2.3, "100 K": 7.1, "200 K": 17.0, "298 K": 24.9, "600 K": 40.9, "1000 K": 53.3}, "isochoric_heat_capacity_J_per_K_mol_atoms": {"50 K": 4.3, "100 K": 10.3, "200 K": 18.1, "298 K": 21.3, "600 K": 23.9, "1000 K": 24.6}, "isochoric_specific_heat_at_298_K_J_per_g_K": 0.619, "mean_on_site_force_constant_N_per_m": {"Ag": 84, "Cu": 345, "Mg": 183, "F": 105}, "rms_displacement_along_one_axis_at_298_K_Å": null, "rms_displacement_along_one_axis_at_0_K_Å": null, "rms_displacement_by_axis_at_298_K_Å": null}, "structure": {"cell": {"a": 5.161, "c": 9.899}, "sites": [["Ag", "2b", 0, 0, 0], ["Cu", "2c", "1/3", "2/3", 0.25], ["Mg", "2d", "2/3", "1/3", 0.25], ["F", "12i", 0.0098, 0.3678, 0.1436]], "relaxed_in": "r²SCAN", "starting_structure": "a calculated one from the Alexandria database"}, "ground_state": {"method": "r²SCAN", "program": "dft", "energy_above_hull_meV_per_atom": 26, "magnetic_order": "antiferromagnetic", "kind_of_order_is_decided_in_this_method": false}, "notes_on_the_results": {"notes": ["Those differ slightly, which adds to the error of any difference between the runs, and can by itself fail a check.", "No mode is imaginary at the wavevectors that were calculated. Between them the interpolation dips to 5i cm⁻¹ in a few modes, which is probably its own error.", "The zone's boundary is listed only where a wave doubles the cell. The softest mode there has 42% of its kinetic energy on F, 26% on Ag and 23% on Cu, and moves the atoms mostly perpendicular to c.", "The displacements are unsettled and may be far off, and the sums at 50 to 200 K are less sure than the rest, since they rest on the longest waves, which the interpolation makes too soft.", "The forces are those of its calculated antiferromagnetic order at 0 K.", "The dispersion's lines are in the reciprocal axes of the conventional cell, and run from Γ up to the wave that doubles the primitive cell. A point with * is interpolated, which is least sure for the lowest branches, and can make a real mode imaginary. At ζ = 0 the longitudinal modes have their shift for that direction. Here the interpolation may well make the lowest modes too soft.", "The remaining notes are on the crystal's structure and ground state.", "The magnetic order is undecided, since the lowest states are too close to rank with confidence.", "The gap depends on the order: in r²SCAN and on the same k-points, another state, with a net moment of 2.0 μB per formula unit, has a gap that is 0.14 eV narrower.", "Without a U, the gap in r²SCAN of a compound with moments on an open d shell can be several times too narrow."]}, "run_times": {"this_property": ["r²SCAN single point, 48 runs (spin-polarised): from 29 s (18 atoms, 384 k-points) to 3.6 min (36 atoms, 192 k-points) on 16 vCPUs (AMD EPYC), summing to 1.9 h.", "PBEsol+U single point (18 atoms, 48 k-points, spin-polarised): 30 s on 4 vCPUs (AMD EPYC).", "PBEsol+U search for the lowest filling of the orbitals, 3 runs (18 atoms, 12 k-points, spin-polarised, light settings): 16 s to 1.7 min each on 4 vCPUs (AMD EPYC), summing to 2.3 min.", "PBEsol+U single point, 9 runs (18 atoms, spin-polarised): from 17 s (24 k-points, light settings) to 49 s (48 k-points) on 4 vCPUs (AMD EPYC), summing to 4.8 min.", "PBEsol+U single point, 2 runs (18 atoms, spin-polarised): 35 s (180 k-points) and 44 s (192 k-points) on 16 vCPUs (AMD EPYC).", "PBEsol+U relaxation, 3 runs (18 atoms, spin-polarised): from 28 s (108 k-points, 2 steps) to 2.3 min (196 k-points, 13 steps) on 16 vCPUs (AMD EPYC), summing to 3.5 min.", "PBEsol+U single point with band energies, 3 runs (18 atoms, 180 k-points, spin-polarised): from 37 s (bands at 34 k-points) to 69 s (bands at 288 k-points) on 16 vCPUs (AMD EPYC), summing to 2.6 min.", "PBEsol+U DFPT permittivity and Born charges with their ground state (18 atoms, 180 k-points, further k-points of its own for the field's response, spin-polarised): 4.8 min on 16 vCPUs (AMD EPYC).", "phonopy, phonon spectrum and thermal properties from given force constants (18 atoms): 7 s on 4 vCPUs (AMD EPYC).", "phonopy, phonon density of states from given force constants (18 atoms): 4 s on 4 vCPUs (AMD EPYC).", "phonopy, phonon dispersion from given force constants (18 atoms): 2 s on 4 vCPUs (AMD EPYC).", "Together these used 35 vCPU-hours."]}}